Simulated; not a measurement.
{"formula": "NbI3", "space_group": "C2/c", "property": "band gap and magnetic moments under pressure", "method": {"name": "r²SCAN+rVV10, from cells of slightly less and more volume with the shape and atoms relaxed, at 0 K", "program": "dft", "known_error": "In our tests of r²SCAN on nine mostly stiff crystals without moments, the gap's dE/d ln V was on average 1.0 eV from the measured one and its dE/dP 7 meV per GPa, though a soft crystal's error per GPa can be many times that, and those tests say nothing of a magnet's slopes."}, "notes": ["Its molecules, chains or layers are only weakly bound to one another, so the modulus, and any slope per GPa, is rough.", "The slopes leave out spin–orbit coupling, which can change them.", "The remaining notes are on the crystal's structure and ground state.", "Without a U, the gap in r²SCAN+rVV10 of a compound with moments on an open d shell can be several times too narrow.", "r²SCAN+rVV10 can choose the wrong magnetic order, or give one to a crystal that really has none."], "caution": "Some of these results are doubtful; see the notes after them.", "values": {"gap_slope_with_pressure_meV_per_GPa": -53.6, "gap_slope_with_log_volume_eV": 0.72, "least_direct_gap_slope_with_log_volume_eV": 0.72, "log_moment_slope_with_log_volume": 0.38, "hydrostatic_bulk_modulus_GPa": 13.4}, "structure": {"cell": {"a": 12.505, "b": 7.192, "c": 6.467, "beta": 90.68}, "sites": [["Nb", "4a", 0, 0, 0], ["I", "4e", 0, 0.3251, 0.25], ["I", "8f", 0.1625, 0.162, 0.7477]], "relaxed_in": "r²SCAN+rVV10", "starting_structure": "a calculated one from the Materials Project"}, "ground_state": {"method": "r²SCAN+rVV10", "program": "dft", "energy_above_hull_meV_per_atom": 39, "band_gap_eV": 0.34, "band_gap_with_spin_orbit_eV": 0.32, "magnetic_order": "antiferromagnetic"}, "notes_on_the_results": {"notes": ["With 1% less and more volume (steps of 0.01 in ln V), and the shape and atoms relaxed, in the same magnetic order, the pressure changes by +0.14 and −0.13 GPa, which is a bulk modulus of 13.4 GPa. Each 1% of volume changes a by 0.41%, b by 0.40% and c by 0.19%, and the angles too.", "The r²SCAN+rVV10 gap changes by −7 meV when squeezed and by +7 meV when stretched, so dE/d ln V is 0.72 eV and dE/dP is −53.6 meV per GPa.", "The gap stays direct, so the least direct gap has nearly the same slope.", "The integral of the spin density's size, which is 0.43 μB per atom, changes by −0.38% when squeezed and by +0.38% when stretched, so d ln m/d ln V is 0.38.", "A slope of under 1 eV in the volume is within the method's error, so even its sign is unsure.", "The remaining notes are on the crystal's structure and ground state.", "The crystal's relaxation began in space group C2/m with 8 atoms in the primitive cell, and didn't keep that symmetry.", "Against the structure on which the magnetic orders were first compared, the lowest one's relaxation strains the crystal by up to 3.6%.", "The starting and relaxed structures are both distorted forms of one more symmetric crystal, but about different axes of it. The given structure, and any values by direction, are those of one domain of that distortion. A mixture of domains, or warmth, could average the distortion out."]}, "run_times": {"this_property": ["r²SCAN+rVV10 relaxation in a fixed cell, 9 runs (16 atoms, 72 k-points, spin-polarised): from 38 s (1 step) to 1.8 min (4 steps) on 16 vCPUs (AMD EPYC), summing to 12 min.", "r²SCAN+rVV10 single point with band energies, 3 runs (16 atoms, 72 k-points, bands at 37 k-points, spin-polarised): 39 to 51 s each on 16 vCPUs (AMD EPYC), summing to 2.1 min.", "Together these used 3.7 vCPU-hours."]}}